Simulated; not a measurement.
{"formula": "VO(H2PO2)2·H2O", "space_group": "C2/c", "property": "relaxed structure and formation energy", "method": {"name": "r²SCAN+U+rVV10 (U = 1 eV on V)", "program": "dft", "known_error": "On molecular and organic crystals with hydrogen in our tests, none with a Hubbard U, it put 14 formation energies 0.1 eV per atom below their measured enthalpies, and made volumes 5% too small, on average. Its competing phases and elements may have used any of our builds. Put on one zero, their energies agreed within 0.13 meV per atom in nine of ten, but about one magnetic run in fifty ended in another state."}, "notes": ["A learned potential took the relaxation's first steps, and DFT finished it. No distortion of lower symmetry was looked for, except any that an order of spins or orbitals brings, so the crystal may be unstable against one.", "The hull is built from a list of measured and predicted phases of these elements, in the same method. Most of those were relaxed by a learned potential and then loosely by DFT, which in a few left the potential's cell as it was.", "The energies of the metals with a U, and of O₂, F₂ and Cl₂, each have a shift that is fitted to measured formation enthalpies.", "The formation energy leaves out zero-point energy, which matters with so much hydrogen.", "A label such as H1 counts that element's sites, in the structure's order.", "The formation energy is relative to V's fitted energy, H₂ molecules, black P (measured enthalpies usually start from red P or else from white P, which lies higher) and O₂'s fitted energy.", "Our list of phases has no other structure of this formula, so none was compared.", "In our tests on six oxides and oxyhalides of Ti or V with one d electron, the gap in r²SCAN with a U was 0.1 to 0.7 eV too narrow in three, but about 0.8 too wide in the three whose measured gaps are only 0.1 to 0.2 eV.", "r²SCAN+U+rVV10 can choose the wrong magnetic order, or give one to a crystal that really has none.", "A U can give moments to a compound with one d electron that really has none, as it does the metal SrVO₃, and VO₂, whose ions really pair."], "caution": "Some of these results are doubtful; see the notes after them.", "structure": {"cell": {"a": 12.005, "b": 7.858, "c": 7.445, "beta": 122.11}, "sites": [["V", "4e", 0, 0.2421, 0.25], ["H", "8f", 0.0323, 0.1112, 0.8758], ["H", "8f", 0.1831, 0.3538, 0.8484], ["H", "8f", 0.2122, 0.491, 0.6134], ["P", "8f", 0.2312, 0.3339, 0.7142], ["O", "4e", 0, 0.4451, 0.25], ["O", "4e", 0, 0.9595, 0.25], ["O", "8f", 0.1226, 0.2074, 0.143], ["O", "8f", 0.1504, 0.1989, 0.5478]], "relaxed_in": "r²SCAN+U+rVV10 (U = 1 eV on V)", "before_relaxation": {"source": "a calculated one from the Alexandria database", "space_group": "C2/c", "cell": {"a": 12.548, "b": 8.365, "c": 7.685, "beta": 124.36}, "sites": [["V", "4e", 0, 0.2343, 0.25], ["H", "8f", 0.0309, 0.1022, 0.8752], ["H", "8f", 0.1949, 0.3578, 0.8471], ["H", "8f", 0.2115, 0.4794, 0.603], ["P", "8f", 0.2364, 0.334, 0.7122], ["O", "4e", 0, 0.43, 0.25], ["O", "4e", 0, 0.9651, 0.25], ["O", "8f", 0.1176, 0.1993, 0.1433], ["O", "8f", 0.1551, 0.2009, 0.5538]]}}, "values": {"formation_energy_eV_per_atom": -1.382, "energy_above_hull_meV_per_atom": 106, "band_gap_eV": 2.6, "gap_is_direct": true, "least_direct_gap_eV": 2.6, "density_g_per_cm3": 2.4, "volume_Å3_per_atom": 9.91, "magnetic_order": "ferromagnetic", "kind_of_order_is_decided_in_this_method": false, "net_moment_μB_per_formula_unit": 1.0, "dimensions_of_bonding": 1, "is_polar": false, "nearest_neighbours_Å": {"H–O": 0.97, "H–P": 1.4, "P–O": 1.52, "V–O": 1.6}, "neighbours": {"V": "6 O (1 at 1.60 and 5 at 2.01 to 2.22 Å) [VO₆ octahedron, uneven bonds, angles 80 to 100°]", "H1": "1 O at 0.97 Å, facing 1 O at 1.85 Å (O–H···O 167°)", "H2 and H3": "1 P at 1.40 Å", "P": "2 H at 1.40 Å and 2 O at 1.52 and 1.53 Å (O–P–O 115°)", "O1": "1 V at 1.60 Å", "O2": "2 H at 0.97 Å (111° apart) and 1 V at 2.22 Å", "O3 and O4": "1 P at 1.52 to 1.53 Å and 1 V at 2.01 to 2.03 Å (P–O–V 124 to 126°)"}, "lowest_mixture_of_other_formulas": [{"formula": "VPO4·H2O", "space_group": "C2/c", "share_of_atoms": 0.6, "formation_energy_eV_per_atom": -2.099, "structure_is_by_analogy": true}, {"formula": "PH3", "space_group": "Pnma", "share_of_atoms": 0.207, "formation_energy_eV_per_atom": -0.027, "structure_is_from": "our own calculations"}, {"formula": "(H3PO4)2·H2O", "space_group": "P2_1/c", "share_of_atoms": 0.141, "formation_energy_eV_per_atom": -1.584, "structure_is_from": "the Materials Project"}, {"formula": "H2", "share_of_atoms": 0.052}], "energy_above_that_mixture_meV_per_atom": 106}, "notes_on_the_results": {"notes": ["The lowest orders that were compared lie within 1 meV per magnetic atom of each other, so in this method the crystal would order only below about 10 K, if at all, unless other pairs of spins couple more strongly.", "The strongest bonds, judged by their lengths, form chains, and the shortest contact between those is H–O at 1.85 Å. Between atoms other than H it is O–O at 2.80 Å.", "The magnetic order is undecided, since the lowest states are too close to rank with confidence.", "Occupations of the d shells' natural orbitals, out of 1 for each spin, with U = 1 eV on V: V, majority 0.99, 0.38, 0.30, 0.29, 0.22 and minority 0.32, 0.23, 0.22, 0.21, 0.07.", "The electrons with a U may settle in several states, and this is the lowest that a search found in this cell.", "The band gap is direct, at the zone-boundary point k = (1, 0, 0). Both edges of the gap belong to the majority spin. Here k is in the reciprocal axes of the conventional cell."]}, "run_times": {"relaxation_and_ground_state": ["The learned potential PET-OMat, first guess at the structure, which DFT may not use (30 atoms): 14 s on 4 vCPUs (AMD EPYC).", "r²SCAN+U+rVV10 single point, 18 runs (spin-polarised): from 6 s (30 atoms, 24 k-points, light settings) to 22 s (60 atoms, 16 k-points, light settings) on 16 vCPUs, summing to 3.4 min.", "r²SCAN+U+rVV10 single point (30 atoms, 24 k-points, light settings): 8 s on 4 vCPUs (Intel Xeon).", "r²SCAN+U+rVV10 search for the lowest filling of the orbitals, 2 runs (30 atoms, 2×2×2 k-mesh, spin-polarised, light settings): 22 to 46 s each on 4 vCPUs (Intel Xeon).", "r²SCAN+U+rVV10 relaxation, 5 runs (spin-polarised): from 25 s (30 atoms, 192 k-points, 2 steps) to 2.4 min (60 atoms, 96 k-points, 2 steps) on 16 vCPUs (Intel Xeon), summing to 5.6 min.", "r²SCAN+U+rVV10 single point with band energies, 2 runs (30 atoms, 192 k-points, spin-polarised): 27 s (bands at 77 k-points) and 33 s (bands at 5 k-points) on 16 vCPUs (Intel Xeon).", "Together these used 2.8 vCPU-hours."]}}